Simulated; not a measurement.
{"formula": "CePO4", "space_group": "P2_1/c", "property": "Bader charges", "method": {"name": "r²SCAN+U (U = 1 eV on Ce), with Bader's analysis of the density", "program": "our DFT code", "known_error": "In our tests on over 100 crystals, our DFT code's and VASP's mean charges of an element differed by 0.01 e in the median, and by about 0.3 e at most, in perchlorates, where our DFT code's match a calculation with all the electrons."}, "notes": ["A Bader charge is not an oxidation state: in a salt it's usually smaller, and in an alloy it also counts how the atoms share the space.", "Our own script averages the atoms' charges, and gives any maximum of the density on a bond between two like atoms of a non-metal or metalloid to those atoms.", "The remaining notes are on the crystal's structure and ground state.", "In our tests on UO₂, CeO₂ and CeF₃, the gap in r²SCAN+U was about 1 to 3 eV too narrow (against the measured gaps in Chen and Kaltsoyannis, J. Phys. Chem. C 126, 11426, 2022; Lukens et al., Chemical Science, 2023; and Itoh et al., Journal of Luminescence, 2009).", "r²SCAN+U can choose the wrong magnetic order, or give one to a crystal that really has none."], "caution": "The crystal's structure or ground state is in some doubt; see the notes after the results.", "structure": {"cell": {"a": 6.479, "b": 7.048, "c": 8.224, "beta": 126.28}, "sites": [["Ce", "4e", 0.1841, 0.1593, 0.2846], ["P", "4e", 0.3069, 0.6632, 0.1946], ["O", "4e", 0.1158, 0.6689, 0.6173], ["O", "4e", 0.1926, 0.5067, 0.2495], ["O", "4e", 0.3318, 0.6059, 0.0261], ["O", "4e", 0.4186, 0.2141, 0.1284]], "relaxed_in": "r²SCAN+U (U = 1 eV on Ce)", "starting_structure": "a calculated one from the Materials Project"}, "values": {"mean_charges_e": {"Ce": 2.3, "P": 3.87, "O": -1.54}, "mean_basin_volumes_Å3": {"Ce": 17.0, "P": 2.7, "O": 14.0}}, "ground_state": {"method": "r²SCAN+U", "program": "our DFT code", "energy_above_hull_meV_per_atom": 0, "magnetic_order": "ferromagnetic", "kind_of_order_is_decided_in_this_method": false}, "notes_on_the_results": {"notes": ["The remaining notes are on the crystal's structure and ground state.", "The crystal's relaxation moved far from the starting structure.", "One compound that might be among its lowest competing phases, Ce₁₆O₂₇ (from the Materials Project, space group P1, with 86 atoms in its primitive cell), went uncalculated, so the energy above the hull may be too low.", "The magnetic order is undecided, since the lowest states are too close to rank with confidence.", "The gap depends on the order: in r²SCAN+U and on the same k-points, another state, with opposed spins and no net moment, has a gap that is 0.07 eV wider."]}, "run_times": {"this_property": ["Our DFT code, r²SCAN+U single point with Bader charges (24 atoms, 126 k-points, spin-polarised): 76 s on 16 vCPUs (AMD EPYC)."]}}